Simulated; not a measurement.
{"material": "amorphous SiO₂/largely crystalline HfO₂ with an oxide layer of 75% La and 25% Ba", "family": "dipole layers between amorphous silica and largely crystalline hafnia", "design": {"dopant": "La", "codopant": "Ba", "share": 25}, "added_cations_1e14_per_cm2": {"Ba": 1.81, "La": 5.44}, "method": "Learned potentials made this structure. NEP89 quenched the two films, and PET-MAD relaxed them, and then, with every mass set to 25 u, melted the middle of the stack at 5000 K, held it at 3200 K for 4.5 ps, cooled it to 1400 K in 9 ps and then to 100 K, and relaxed it. r²SCAN at 500 eV (PAW, Γ point, dipole correction) then relaxed it for up to 12 steps, towards 0.12 eV/Å. Atoms tagged 0 stayed where the potentials put them, and those tagged 2 moved as one body. The undoped stacks' and crystalline oxides' values were calculated beforehand in the DFT code, with the same PAW files. A threshold shift is the vacuum step of a blank, which is the same stack with a layer of HfO₂, less this stack's.", "check_against_measurements": "This method missed its check: for six elements, differences between mean shifts were 0.32 V off, where 0.25 was allowed and predicting no change gives 0.44. That supports a large change's direction, and not its size. The other quantities are unchecked. No measured shift was compared for Ba.", "limits": "There is no silicon channel, gate metal or fixed charge, and the layer was put at the interface by hand. The potentials have no explicit long-range electrostatics. PET-MAD's energies favour large dipoles more than r²SCAN's do, so it probably exaggerates differences between layers. The slab's free faces can set its gap. The melt's height is fixed by an assumed volume for each oxide, which the added thickness mostly repeats.", "note": "This is one small glass. Its step scatters from glass to glass by 0.6 to 1.2 V, depending on the layer, so only the mean of many is a prediction. A state's shares are as the DFT code divides it among the atoms, and another division would give other shares.", "zero_of_the_shifts": "The blank only adds HfO₂ to HfO₂, which should shift nothing, yet its vacuum step lies 0.26 ± 0.05 V from that of the stack with no layer, for an unknown cause. So the zero of these shifts is unsure by about that much, and those from the blank were mostly more negative than the measured ones.", "threshold_shift_of_all_cells_V": {"mean": -0.888, "standard_error": 0.074, "cells": 128, "mean_from_the_stack_with_no_layer": -0.624}, "r2SCAN": {"vacuum_step_hafnia_less_silica_eV": -0.316, "slab_gap_eV": 3.456, "highest_filled_state_shares": {"Si": 0.0, "O": 0.95, "Hf": 0.05, "Ba": 0.0, "La": 0.0}, "lowest_empty_state_shares": {"Si": 0.03, "O": 0.28, "Hf": 0.0, "Ba": 0.01, "La": 0.68}, "threshold_shift_V": -1.617, "largest_force_left_eV_per_angstrom": 0.119, "dopants": {"Ba": {"effective_coordination_number": 6.1, "oxygen_bond_angstrom": 2.656, "share_of_its_oxygens_on_Si": 0.67, "share_of_its_oxygens_on_Hf": 0.42}, "La": {"effective_coordination_number": 4.98, "oxygen_bond_angstrom": 2.395, "share_of_its_oxygens_on_Si": 0.57, "share_of_its_oxygens_on_Hf": 0.54}}, "Si_O_Si_bridges": 38, "oxygens_on_one_Si": 20, "O_O_bonds": 0}, "structure_from_the_learned_potentials": {"cell_angstrom": [10.5, 10.5, 30.0], "elements": "Si O O O O Si Si O O O Si O Si O O Si Si O Si Si O O O O O O O Si O O Si O O O O O O O Si O Si Si O O Si O Si O O O O Si O O O O Si O O O Si O O Si O O Si O O Si Si Si O Hf Hf O O O O O O O O Hf O Hf O O O O O Hf O Hf O Hf O O O O O Hf Hf O O Hf Hf O O O O O Hf Hf O O O O Hf Hf O O O O Hf Hf O O O O Hf Hf O O Hf Hf O Hf Hf O O O Hf O O Ba La O O La O O O O Ba La O O O La La La O", "tags": "0000010110110111001010101011001011000011011001010110110111100001101001002212221211111122212121211221211122121112221111221221121112222221122122111111111111111111111", "positions_angstrom": [[2.89, 8.423, 5.962], [7.888, 6.806, 6.31], [8.286, 2.009, 7.288], [9.665, 8.575, 5.814], [4.387, 8.602, 5.386], [6.95, 9.08, 20.448], [6.776, 9.222, 8.843], [4.27, 3.663, 9.79], [1.248, 6.522, 12.004], [8.072, 8.752, 7.979], [6.97, 9.07, 16.333], [2.195, 8.186, 10.091], [1.938, 3.24, 7.029], [6.438, 9.955, 10.196], [3.42, 8.088, 15.598], [8.204, 6.373, 9.758], [1.843, 8.073, 8.503], [3.144, 2.26, 6.549], [7.87, 4.952, 12.261], [1.388, 6.0, 6.504], [6.015, 2.103, 10.764], [4.971, 0.527, 5.796], [9.823, 7.87, 13.132], [1.742, 9.541, 5.604], [2.038, 3.624, 11.277], [8.966, 5.626, 8.498], [9.395, 7.089, 10.683], [1.894, 2.163, 11.97], [0.643, 9.047, 7.962], [0.4, 2.81, 6.725], [9.866, 1.06, 10.33], [2.182, 4.626, 6.266], [7.64, 5.156, 10.661], [0.488, 1.525, 11.411], [7.006, 9.18, 5.551], [5.868, 2.868, 6.241], [1.496, 6.551, 8.035], [10.315, 5.756, 6.206], [3.489, 9.587, 14.85], [7.044, 7.556, 9.699], [8.16, 8.385, 6.385], [7.43, 2.049, 11.547], [5.871, 7.941, 16.788], [10.125, 0.452, 6.334], [8.85, 5.644, 6.875], [9.458, 10.079, 10.802], [0.329, 9.528, 6.424], [2.37, 9.657, 13.681], [4.987, 1.571, 8.3], [8.624, 2.104, 10.478], [3.775, 7.403, 12.047], [9.874, 1.693, 7.306], [7.278, 8.795, 14.758], [6.982, 6.035, 13.027], [2.157, 7.042, 5.526], [1.782, 2.228, 13.572], [10.139, 6.676, 12.106], [2.862, 5.709, 10.09], [9.469, 5.256, 12.561], [5.635, 9.435, 7.716], [4.702, 1.822, 6.708], [6.578, 3.609, 8.602], [3.113, 8.473, 7.579], [2.572, 6.898, 11.126], [6.289, 0.03, 16.663], [1.97, 3.516, 8.614], [2.745, 4.11, 9.916], [10.328, 1.296, 8.791], [8.047, 4.34, 6.411], [5.47, 2.713, 9.379], [7.188, 3.207, 7.133], [5.518, 9.542, 6.103], [3.47, 2.09, 22.786], [10.469, 0.62, 24.179], [8.542, 7.126, 18.467], [6.965, 2.09, 22.79], [5.214, 4.577, 24.556], [5.22, 7.018, 24.607], [0.488, 4.275, 15.755], [5.221, 9.827, 24.552], [8.915, 3.375, 20.962], [0.464, 9.079, 15.941], [1.114, 1.219, 17.204], [1.193, 1.942, 19.07], [1.743, 0.397, 20.268], [10.483, 4.524, 20.494], [10.466, 4.618, 22.599], [10.464, 7.341, 22.794], [10.474, 9.869, 22.595], [6.994, 0.009, 19.746], [1.722, 9.824, 24.55], [3.52, 4.139, 20.007], [3.466, 4.618, 22.6], [9.418, 4.432, 16.933], [10.467, 2.092, 22.793], [6.007, 4.302, 17.15], [4.72, 2.832, 16.162], [3.467, 7.339, 22.796], [8.715, 4.577, 24.554], [5.04, 3.235, 20.904], [6.972, 7.337, 22.787], [10.452, 9.788, 20.465], [4.829, 1.15, 17.408], [3.56, 0.321, 15.924], [1.721, 1.766, 24.602], [3.47, 0.62, 24.177], [10.016, 10.29, 17.17], [8.713, 7.022, 24.614], [1.589, 3.19, 20.814], [4.854, 9.546, 13.884], [6.115, 2.572, 18.204], [3.473, 9.864, 22.595], [6.968, 5.871, 24.183], [8.716, 3.207, 23.081], [2.942, 2.894, 18.51], [7.688, 3.878, 16.04], [1.971, 5.568, 20.181], [9.674, 6.4, 16.813], [6.966, 0.622, 24.181], [8.717, 8.457, 23.078], [3.355, 8.134, 18.99], [1.715, 4.574, 24.555], [8.721, 9.83, 24.547], [4.195, 0.4, 19.103], [3.484, 9.632, 20.381], [1.717, 8.455, 23.078], [8.61, 8.884, 20.972], [1.624, 8.476, 20.898], [9.176, 0.836, 15.807], [5.215, 1.77, 24.609], [5.216, 3.209, 23.081], [5.22, 8.455, 23.08], [1.711, 7.016, 24.608], [6.968, 9.867, 22.598], [10.462, 5.87, 24.184], [4.141, 6.977, 17.417], [9.89, 0.741, 19.196], [1.718, 3.208, 23.079], [3.464, 5.869, 24.186], [7.659, 5.333, 18.13], [8.715, 1.77, 24.608], [6.968, 4.615, 22.599], [1.46, 7.194, 19.19], [5.339, 8.874, 20.986], [9.991, 6.297, 19.672], [7.028, 1.719, 14.818], [5.476, 7.162, 14.292], [4.897, 5.626, 16.014], [7.534, 3.37, 12.552], [2.257, 2.758, 15.763], [6.986, 7.781, 19.459], [10.385, 3.599, 18.615], [4.58, 5.291, 18.608], [3.072, 1.212, 11.434], [0.02, 0.004, 13.725], [7.076, 2.154, 20.214], [7.504, 0.751, 12.499], [10.484, 8.64, 18.769], [8.316, 8.901, 17.262], [4.031, 9.817, 11.712], [0.926, 7.028, 15.379], [7.883, 8.957, 11.947], [2.12, 6.525, 17.393]]}, "structure_after_r2SCAN": {"cell_angstrom": [10.5, 10.5, 30.0], "elements": "Si O O O O Si Si O O O Si O Si O O Si Si O Si Si O O O O O O O Si O O Si O O O O O O O Si O Si Si O O Si O Si O O O O Si O O O O Si O O O Si O O Si O O Si O O Si Si Si O Hf Hf O O O O O O O O Hf O Hf O O O O O Hf O Hf O Hf O O O O O Hf Hf O O Hf Hf O O O O O Hf Hf O O O O Hf Hf O O O O Hf Hf O O O O Hf Hf O O Hf Hf O Hf Hf O O O Hf O O Ba La O O La O O O O Ba La O O O La La La O", "tags": "0000010110110111001010101011001011000011011001010110110111100001101001002212221211111122212121211221211122121112221111221221121112222221122122111111111111111111111", "positions_angstrom": [[2.89, 8.423, 5.962], [7.888, 6.806, 6.31], [8.286, 2.009, 7.288], [9.665, 8.575, 5.814], [4.387, 8.602, 5.386], [6.629, 9.156, 20.18], [6.776, 9.222, 8.843], [4.266, 3.701, 9.74], [1.185, 6.545, 11.893], [8.072, 8.752, 7.979], [6.721, 9.176, 16.119], [2.183, 8.227, 10.082], [1.938, 3.24, 7.029], [6.481, 10.01, 10.175], [3.159, 8.197, 15.394], [8.132, 6.424, 9.701], [1.843, 8.073, 8.503], [3.144, 2.26, 6.549], [7.806, 5.052, 12.204], [1.388, 6.0, 6.504], [5.986, 2.14, 10.766], [4.971, 0.527, 5.796], [9.794, 7.927, 13.045], [1.742, 9.541, 5.604], [2.032, 3.774, 11.256], [8.966, 5.626, 8.498], [9.316, 7.169, 10.603], [1.862, 2.301, 11.918], [0.643, 9.047, 7.962], [0.4, 2.81, 6.725], [9.842, 1.129, 10.325], [2.182, 4.626, 6.266], [7.555, 5.224, 10.605], [0.458, 1.687, 11.353], [7.006, 9.18, 5.551], [5.868, 2.868, 6.241], [1.496, 6.551, 8.035], [10.315, 5.756, 6.206], [3.271, 9.693, 14.665], [6.944, 7.574, 9.612], [8.16, 8.385, 6.385], [7.421, 2.134, 11.513], [5.633, 8.016, 16.519], [10.125, 0.452, 6.334], [8.85, 5.644, 6.875], [9.468, 10.162, 10.843], [0.329, 9.528, 6.424], [2.208, 9.779, 13.439], [4.987, 1.571, 8.3], [8.594, 2.174, 10.422], [3.72, 7.416, 12.047], [9.874, 1.693, 7.306], [7.102, 8.908, 14.552], [6.945, 6.16, 12.96], [2.157, 7.042, 5.526], [1.711, 2.363, 13.509], [10.079, 6.741, 11.998], [2.917, 5.777, 10.029], [9.414, 5.33, 12.469], [5.635, 9.435, 7.716], [4.702, 1.822, 6.708], [6.578, 3.609, 8.602], [3.113, 8.473, 7.579], [2.547, 6.92, 11.093], [5.993, 0.107, 16.444], [1.97, 3.516, 8.614], [2.755, 4.175, 9.88], [10.328, 1.296, 8.791], [8.047, 4.34, 6.411], [5.456, 2.729, 9.37], [7.188, 3.207, 7.133], [5.518, 9.542, 6.103], [3.171, 2.147, 22.539], [10.17, 0.676, 23.932], [8.267, 7.258, 18.303], [6.666, 2.146, 22.544], [4.915, 4.634, 24.309], [4.921, 7.075, 24.36], [0.2, 4.496, 15.559], [4.922, 9.883, 24.306], [8.636, 3.445, 20.724], [0.216, 9.268, 15.748], [0.814, 1.36, 16.994], [0.893, 2.03, 18.871], [1.443, 0.464, 20.031], [10.192, 4.614, 20.263], [10.167, 4.674, 22.352], [10.165, 7.398, 22.547], [10.176, 9.926, 22.348], [6.703, 0.092, 19.501], [1.423, 9.881, 24.303], [3.232, 4.237, 19.8], [3.168, 4.675, 22.354], [9.113, 4.589, 16.724], [10.168, 2.149, 22.546], [5.737, 4.43, 16.966], [4.428, 2.971, 15.985], [3.169, 7.396, 22.55], [8.416, 4.634, 24.308], [4.743, 3.306, 20.659], [6.673, 7.394, 22.541], [10.159, 9.856, 20.235], [4.554, 1.245, 17.212], [3.294, 0.431, 15.729], [1.423, 1.822, 24.356], [3.171, 0.676, 23.931], [9.722, 10.421, 16.99], [8.414, 7.078, 24.367], [1.299, 3.272, 20.585], [4.673, 9.645, 13.752], [5.887, 2.661, 17.937], [3.175, 9.92, 22.349], [6.669, 5.928, 23.936], [8.417, 3.264, 22.834], [2.658, 2.982, 18.3], [7.396, 4.049, 15.802], [1.686, 5.651, 19.949], [9.342, 6.562, 16.625], [6.668, 0.678, 23.935], [8.418, 8.514, 22.832], [3.069, 8.24, 18.757], [1.416, 4.63, 24.308], [8.422, 9.887, 24.3], [3.909, 0.497, 18.893], [3.186, 9.724, 20.152], [1.418, 8.512, 22.832], [8.298, 8.912, 20.692], [1.334, 8.549, 20.664], [8.836, 0.959, 15.659], [4.916, 1.827, 24.362], [4.918, 3.266, 22.834], [4.922, 8.512, 22.833], [1.412, 7.073, 24.362], [6.669, 9.924, 22.351], [10.164, 5.926, 23.938], [3.872, 7.088, 17.217], [9.595, 0.838, 19.007], [1.419, 3.264, 22.832], [3.166, 5.926, 23.939], [7.399, 5.429, 17.953], [8.416, 1.827, 24.361], [6.67, 4.672, 22.353], [1.182, 7.279, 18.973], [5.033, 8.961, 20.748], [9.72, 6.399, 19.479], [6.706, 1.863, 14.672], [5.27, 7.213, 14.131], [4.597, 5.724, 15.798], [7.483, 3.47, 12.494], [2.023, 3.006, 15.703], [6.612, 7.865, 19.179], [10.094, 3.71, 18.378], [4.308, 5.384, 18.396], [3.049, 1.386, 11.352], [-0.106, 0.287, 13.657], [6.795, 2.251, 19.978], [7.531, 0.862, 12.487], [10.2, 8.723, 18.539], [8.039, 9.026, 17.082], [3.868, 9.911, 11.61], [0.621, 7.17, 15.211], [7.835, 9.057, 12.026], [1.87, 6.608, 17.185]]}, "run_times": ["melt and quench of 2 cells with the learned potential PET-MAD, 64 runs (163 atoms): 2,052 to 6,384 s each on 4 vCPUs (AMD EPYC, Intel Xeon).", "r²SCAN relaxation, 128 runs (163 atoms): 150 to 1,364 s each on 16 vCPUs (AMD EPYC, Intel Xeon).", "HSE06 single point, 4 runs (163 atoms): 572 to 714 s each on 16 vCPUs (AMD EPYC)."]}